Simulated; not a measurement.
{"formula": "Fe2PdO5", "space_group": "C2/c", "property": "infrared spectrum", "method": {"name": "r²SCAN+U (U = 2.5 eV on Fe), from the harmonic vibrations at Γ and the Born charges, with those charges from Berry phases, and with the electronic permittivity in HSE06", "program": "dft", "known_error": "In our tests of r²SCAN on 200 measured infrared and Raman lines of 41 crystals, half of the frequencies were within 1.6% and nine in ten within 7%, soft ones worst, but no intensity was compared with a measurement; none of those tests was on a magnet."}, "notes": ["In our tests HSE06's electronic permittivity was 5% below the measured one in MnO, and 7 to 25% below PBEsol+U's in four oxides.", "By symmetry, the optical modes are 10Ag + 11Bg, seen in Raman spectra alone; and 12Au + 12Bu, seen in infrared spectra alone.", "Only a few kinds of bond are examined in naming a mode's motion, so it may also stretch others.", "The lines are at their harmonic, transverse frequencies. Stability away from Γ wasn't calculated. Intensities are areas, averaged over directions and for a mole of the formula as it's written. A relative one has the largest as 100, and is null where symmetry forbids the line. Brackets give the direction of the field that is absorbed. Only the main shares of the kinetic energy are given.", "The remaining notes are on the crystal's structure and ground state.", "In our tests on oxides, the gap in r²SCAN with a U missed measured ones by 0.5 eV on average, and was about as often too wide as too narrow.", "r²SCAN+U can choose the wrong magnetic order, or give one to a crystal that really has none."], "caution": "Some of these results are doubtful; see the notes after them.", "values": {"infrared_active_lines": 24, "strongest_line_cm-1": 535, "its_intensity_km_per_mol": 1015, "total_intensity_km_per_mol": 7536, "highest_polar_longitudinal_frequency_cm-1": 750, "lines": [{"frequency_cm-1": 142, "symmetry": "Ag", "relative_intensity": null, "raman_active": true, "kinetic_energy": "Fe 84%, O 16%"}, {"frequency_cm-1": 151, "symmetry": "Bg", "relative_intensity": null, "raman_active": true, "kinetic_energy": "Fe 88%"}, {"frequency_cm-1": 159, "symmetry": "Bu (⊥ b)", "relative_intensity": 7, "raman_active": false, "kinetic_energy": "Fe 45%, Pd 35%, O 20%"}, {"frequency_cm-1": 167, "symmetry": "Au (∥ b)", "relative_intensity": 1, "raman_active": false, "kinetic_energy": "Pd 52%, O 24%, Fe 23%"}, {"frequency_cm-1": 184, "symmetry": "Ag", "relative_intensity": null, "raman_active": true, "kinetic_energy": "Fe 91%"}, {"frequency_cm-1": 189, "symmetry": "Bg", "relative_intensity": null, "raman_active": true, "kinetic_energy": "O 77%, Fe 23%"}, {"frequency_cm-1": 193, "symmetry": "Bu (⊥ b)", "relative_intensity": 17, "raman_active": false, "kinetic_energy": "Fe 53%, Pd 38%"}, {"frequency_cm-1": 204, "symmetry": "Au (∥ b)", "relative_intensity": 2, "raman_active": false, "kinetic_energy": "Fe 69%, Pd 17%"}, {"frequency_cm-1": 240, "symmetry": "Au (∥ b)", "relative_intensity": 6, "raman_active": false, "kinetic_energy": "O 59%, Pd 23%, Fe 18%"}, {"frequency_cm-1": 243, "symmetry": "Bu (⊥ b)", "relative_intensity": 28, "raman_active": false, "kinetic_energy": "Pd 52%, Fe 33%, O 15%"}, {"frequency_cm-1": 247, "symmetry": "Bu (⊥ b)", "relative_intensity": 14, "raman_active": false, "kinetic_energy": "O 61%, Fe 31%"}, {"frequency_cm-1": 252, "symmetry": "Ag", "relative_intensity": null, "raman_active": true, "kinetic_energy": "O 72%, Fe 28%"}, {"frequency_cm-1": 267, "symmetry": "Au (∥ b)", "relative_intensity": 19, "raman_active": false, "kinetic_energy": "Pd 69%, Fe 21%"}, {"frequency_cm-1": 272, "symmetry": "Bg", "relative_intensity": null, "raman_active": true, "kinetic_energy": "Fe 68%, O 32%"}, {"frequency_cm-1": 279, "symmetry": "Au (∥ b)", "relative_intensity": 16, "raman_active": false, "kinetic_energy": "O 72%, Fe 24%"}, {"frequency_cm-1": 295, "symmetry": "Bg", "relative_intensity": null, "raman_active": true, "kinetic_energy": "Fe 52%, O 48%"}, {"frequency_cm-1": 297, "symmetry": "Bu (⊥ b)", "relative_intensity": 11, "raman_active": false, "kinetic_energy": "O 79%, Pd 17%"}, {"frequency_cm-1": 298, "symmetry": "Ag", "relative_intensity": null, "raman_active": true, "kinetic_energy": "O 50%, Fe 50%"}, {"frequency_cm-1": 313, "symmetry": "Au (∥ b)", "relative_intensity": 10, "raman_active": false, "kinetic_energy": "Fe 44%, O 29%, Pd 27%"}, {"frequency_cm-1": 317, "symmetry": "Bg", "relative_intensity": null, "raman_active": true, "kinetic_energy": "O 83%, Fe 17%"}, {"frequency_cm-1": 327, "symmetry": "Bu (⊥ b)", "relative_intensity": 18, "raman_active": false, "kinetic_energy": "O 45%, Fe 38%, Pd 17%"}, {"frequency_cm-1": 362, "symmetry": "Au (∥ b)", "relative_intensity": 7, "raman_active": false, "kinetic_energy": "Fe 49%, O 26%, Pd 24%"}, {"frequency_cm-1": 372, "symmetry": "Bg", "relative_intensity": null, "raman_active": true, "kinetic_energy": "O 68%, Fe 32%"}, {"frequency_cm-1": 375, "symmetry": "Ag", "relative_intensity": null, "raman_active": true, "kinetic_energy": "O 77%, Fe 23%"}, {"frequency_cm-1": 386, "symmetry": "Bu (⊥ b)", "relative_intensity": 9, "raman_active": false, "kinetic_energy": "O 74%, Pd 21%"}, {"frequency_cm-1": 472, "symmetry": "Ag", "relative_intensity": null, "raman_active": true, "kinetic_energy": "O 98%", "motion": "stretches Fe–O"}, {"frequency_cm-1": 479, "symmetry": "Bg", "relative_intensity": null, "raman_active": true, "kinetic_energy": "O 95%", "motion": "stretches Fe–O"}, {"frequency_cm-1": 485, "symmetry": "Bu (⊥ b)", "relative_intensity": 86, "raman_active": false, "kinetic_energy": "O 85%", "motion": "stretches Fe–O"}, {"frequency_cm-1": 486, "symmetry": "Au (∥ b)", "relative_intensity": 74, "raman_active": false, "kinetic_energy": "O 91%", "motion": "stretches Fe–O"}, {"frequency_cm-1": 523, "symmetry": "Ag", "relative_intensity": null, "raman_active": true, "kinetic_energy": "O 89%", "motion": "stretches Fe–O"}, {"frequency_cm-1": 532, "symmetry": "Au (∥ b)", "relative_intensity": 77, "raman_active": false, "kinetic_energy": "O 76%, Pd 24%", "motion": "stretches Pd–O"}, {"frequency_cm-1": 535, "symmetry": "Bu (⊥ b)", "relative_intensity": 100, "raman_active": false, "kinetic_energy": "O 80%, Pd 17%", "motion": "stretches Pd–O and Fe–O"}, {"frequency_cm-1": 546, "symmetry": "Ag", "relative_intensity": null, "raman_active": true, "kinetic_energy": "O 96%", "motion": "stretches Fe–O"}, {"frequency_cm-1": 549, "symmetry": "Au (∥ b)", "relative_intensity": 30, "raman_active": false, "kinetic_energy": "O 86%", "motion": "stretches Fe–O and Pd–O"}, {"frequency_cm-1": 555, "symmetry": "Bu (⊥ b)", "relative_intensity": 85, "raman_active": false, "kinetic_energy": "O 89%", "motion": "stretches Pd–O"}, {"frequency_cm-1": 569, "symmetry": "Bg", "relative_intensity": null, "raman_active": true, "kinetic_energy": "O 96%", "motion": "stretches Pd–O and Fe–O"}, {"frequency_cm-1": 582, "symmetry": "Ag", "relative_intensity": null, "raman_active": true, "kinetic_energy": "O 97%", "motion": "stretches Fe–O and Pd–O"}, {"frequency_cm-1": 583, "symmetry": "Bg", "relative_intensity": null, "raman_active": true, "kinetic_energy": "O 95%", "motion": "stretches Fe–O and Pd–O"}, {"frequency_cm-1": 605, "symmetry": "Bg", "relative_intensity": null, "raman_active": true, "kinetic_energy": "O 99%", "motion": "stretches Pd–O"}, {"frequency_cm-1": 608, "symmetry": "Bu (⊥ b)", "relative_intensity": 24, "raman_active": false, "kinetic_energy": "O 92%", "motion": "stretches Pd–O"}, {"frequency_cm-1": 614, "symmetry": "Au (∥ b)", "relative_intensity": 35, "raman_active": false, "kinetic_energy": "O 93%", "motion": "stretches Fe–O"}, {"frequency_cm-1": 647, "symmetry": "Ag", "relative_intensity": null, "raman_active": true, "kinetic_energy": "O 95%", "motion": "stretches Fe–O and Pd–O"}, {"frequency_cm-1": 657, "symmetry": "Au (∥ b)", "relative_intensity": 0, "raman_active": false, "kinetic_energy": "O 92%", "motion": "stretches Fe–O and Pd–O"}, {"frequency_cm-1": 667, "symmetry": "Bu (⊥ b)", "relative_intensity": 65, "raman_active": false, "kinetic_energy": "O 96%", "motion": "stretches Fe–O"}, {"frequency_cm-1": 669, "symmetry": "Bg", "relative_intensity": null, "raman_active": true, "kinetic_energy": "O 96%", "motion": "stretches Fe–O"}]}, "structure": {"cell": {"a": 10.196, "b": 5.107, "c": 6.991, "beta": 111.29}, "sites": [["Fe", "8f", 0.1363, 0.4888, 0.2291], ["Pd", "4a", 0, 0, 0], ["O", "4e", 0, 0.8035, 0.25], ["O", "8f", 0.0824, 0.3408, 0.4529], ["O", "8f", 0.1876, 0.1559, 0.151]], "relaxed_in": "r²SCAN+U (U = 2.5 eV on Fe)", "starting_structure": "a calculated one from the Open Quantum Materials Database"}, "ground_state": {"method": "r²SCAN+U", "program": "dft", "energy_above_hull_meV_per_atom": 4, "magnetic_order": "antiferromagnetic"}, "notes_on_the_results": {"notes": ["The second strongest line, at 485 cm⁻¹, is 86% as strong as the strongest, so a small error could make them change places.", "The Born charges, as means over directions and each element's atoms, are 4.09 for Fe, 3.06 for Pd and −2.25 for O. A line's dipole needn't follow from the mean Born charges, since their principal values run from 2.18 to 3.81 for Pd and from −3.50 to −0.87 for O."]}, "run_times": {"this_property": ["r²SCAN+U finite-difference Γ-point phonons with their ground state (32 atoms, 72 k-points, spin-polarised): 52 min on 16 vCPUs (Intel Xeon).", "r²SCAN+U single point with Berry-phase polarisation, 25 runs (32 atoms, 192 k-points, spin-polarised): 73 s to 5.3 min each on 16 vCPUs, summing to 75 min.", "HSE06 single point (32 atoms, 36 k-points, spin-polarised): 3.4 min on 16 vCPUs (Intel Xeon).", "HSE06 DFPT permittivity and Born charges with their ground state (32 atoms, 36 k-points, further k-points of its own for the field's response, spin-polarised): 30 min on 32 vCPUs (Intel Xeon).", "Together these used 51 vCPU-hours."]}}